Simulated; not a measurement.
{"formula": "ZnBe2S3", "space_group": "Fdd2", "property": "point defect", "of": {"defect": "N on S's site", "site": ["S", "16b", 0.0161, 0.4212, 0.6233]}, "method": {"name": "HSE06 supercell at one k-point, with the atoms held where r²SCAN left them after a search in PBEsol, and corrected for its size", "program": "VASP 6.6.1, with our DFT code for the band gap and the permittivities, and pydefect 0.10.1 for the correction", "known_error": "Only two deep acceptors' levels were checked, which were 0.06 and 0.13 eV deeper than measured; it binds localised holes less deeply than our study in r²SCAN, by up to 2 eV in the widest gaps."}, "notes": ["Charges from +1 to −1 were calculated, in a supercell of 72 atoms whose images lie 10.0 Å apart. There, at one mean-value k-point, away from Γ, VASP relaxed twelve defect structures with PBEsol, and then, with r²SCAN, the best at each charge that the defect held. A relaxation stops, often at its first step in the second functional, once it is predicted to gain under 4 meV more in the first or 8 meV in the second, and that gain is counted. One that runs out of steps may have up to 50 meV left. The size correction (after Kumagai and Oba) uses a static permittivity of 7.7 to 7.8 by axis. Of three sites it is on the one that is lowest at a charge of −1, by 0.08 and 0.09 eV in PBEsol. Its other charges were started only there, and on another site its levels may differ.", "Only the nearest neighbours are listed, so longer bonds may be left out.", "The remaining notes are on the crystal's structure and ground state.", "The gap in r²SCAN is typically 20 to 30% too narrow, by our tests."], "caution": "Some of these results are doubtful; see the notes after them.", "values": {"host_band_gap_eV": 4.1, "stable_charges": [1, -1], "further_charges_may_be_stable": true, "transition_levels": [{"charges": "+1/-1", "above_valence_band_eV": 0.37, "below_conduction_band_eV": 3.73}]}, "structure": {"cell": {"a": 7.148, "b": 21.424, "c": 10.031}, "sites": [["Zn", "16b", 0.0017, 0.1696, 0], ["Be", "8a", 0, 0, 0.0005], ["Be", "8a", 0, 0, 0.4999], ["Be", "16b", 0.0009, 0.1656, 0.4991], ["S", "16b", 0.0018, 0.2576, 0.1332], ["S", "16b", 0.0161, 0.4212, 0.6233], ["S", "16b", 0.0162, 0.0825, 0.6174]], "relaxed_in": "r²SCAN", "starting_structure": "a calculated one from the Alexandria database"}, "ground_state": {"method": "r²SCAN", "program": "our DFT code", "energy_above_hull_meV_per_atom": 19, "magnetic_order": "none"}, "notes_on_the_results": {"notes": ["VASP then ran HSE06 on four of the defect's structures and on the perfect cell, with the atoms held. Those are the states that were stable in r²SCAN or might become so, and the hybrid hasn't tested any other charge. The valence-band top is the perfect cell's highest level, moved by r²SCAN's step from its k-point to the true top, and the gap of 4.1 eV is HSE06's by our DFT code.", "As the Fermi level rises through the gap, the defect's charge goes from +1 to −1. (+1/−1) lies 0.37 eV above the valence-band top and 3.73 eV below the conduction-band bottom. It takes more than one electron at once, but there the charge 0 lies 0.02 eV higher, so near that a negative U isn't shown.", "Counting from the valence-band top, the study from r²SCAN's energies, in the same gap, has (+1/0) unsettled at 0.00 eV; (0/−1) at 0.54 eV. That study's energy at a charge of 0 isn't plain r²SCAN's, whose self-interaction tends to spread a carrier. The trapped hole's energy is taken from its orbital, as calculated in the same structure without that carrier.", "At a charge of −1, it has 2 Be at 1.65 Å and 2 Zn at 1.97 Å, where S had 2 Be at 2.09 Å and 2 Zn at 2.30 Å. At a charge of +1, it has 2 Be at 1.68 to 1.75 Å, 1 S at 1.84 Å and 1 Zn at 2.10 Å, where S had 2 Be at 2.09 Å and 2 Zn at 2.30 Å (of which 1 Zn is now 3.57 Å away), and lies 0.9 Å off the site, and one S atom has moved 0.7 Å towards the defect's site.", "With self-interaction taken out, the study in r²SCAN traps a hole 0.54 eV from the valence-band top, at a charge of 0. Methods can differ by half an eV or more on such a carrier, even on one structure.", "HSE06 often makes so wide a gap too narrow, by a few tenths of an eV or, in the widest, by over 2 eV, so levels may lie further from one edge or both than is given, and one just inside the true gap may be missed."]}, "run_times": {"this_property": ["Our DFT code, r²SCAN single point (24 atoms, 32 k-points): 13 s on 4 vCPUs (Intel Xeon).", "Our DFT code, HSE06 single point with band energies (24 atoms, 15 k-points, bands at 1 k-point): 45 s on 16 vCPUs (AMD EPYC).", "Our DFT code, r²SCAN single point with band energies (24 atoms, 63 k-points, bands at 4 k-points): 18 s on 4 vCPUs (Intel Xeon).", "Our DFT code, r²SCAN DFPT Γ-point phonons, permittivity and Born charges with their ground state (24 atoms, 32 k-points, further k-points of its own for the field's response): 78 s on 16 vCPUs (AMD EPYC).", "pydefect, finite-size charge corrections, 19 runs: 2 to 4 s each on 4 vCPUs (AMD EPYC), summing to 64 s.", "Its runs, timed or not, include those on the perfect crystal, and the semilocal search for the defect's structures."]}}